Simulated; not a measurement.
{"material": "amorphous Si₉₄Mg₆ oxide", "nominal_atomic_percent": {"Mg": 2.04, "O": 65.99, "Si": 31.97}, "how_its_cells_were_made": "The learned potential PET-MAD-S 1.6 cooled 6 melts of about 100 atoms (starting temperature 4000 to 4500 K) at 88 to 99 K/ps, with its pressure corrected to DFT's, to 45% of their starting temperature, and then to 300 K in a few ps. VASP, in r²SCAN+rVV10 without spin, then relaxed each glass's atoms and volume at 0 K. Springs kept the hot anions from pairing. So fast a quench leaves more disorder than a real glass has, and the composition may really crystallise or unmix.", "cell": "Number 2 of 6. One cell's values scatter about the glass's.", "atoms_in_the_cell": {"Mg": 2, "O": 66, "Si": 32}, "structure": {"method": "A learned potential's quench, last relaxed in r²SCAN+rVV10 by our DFT code.", "cubic_cell_side_angstrom": 11.462, "positions_angstrom": {"Mg": [[9.46, 8.88, 2.29], [6.95, 8.24, 8.17]], "O": [[8.94, 5.54, 4.8], [2.24, 9.55, 3.37], [8.16, 7.91, 3.6], [6.23, 0.43, 1.85], [3.83, 1.42, 7.76], [10.25, 5.56, 9.5], [9.8, 4.57, 0.35], [5.62, 3.27, 8.38], [7.16, 10.24, 10.47], [4.66, 9.9, 2.39], [3.62, 6.15, 11.3], [5.63, 4.88, 10.32], [8.23, 0.36, 5.98], [10.71, 4.31, 6.43], [2.0, 6.0, 3.54], [8.3, 7.51, 9.27], [11.28, 6.4, 5.02], [8.45, 2.43, 7.6], [2.15, 7.78, 5.37], [9.47, 3.46, 2.67], [6.2, 0.65, 8.73], [5.32, 8.25, 11.39], [8.32, 5.75, 2.26], [1.03, 2.46, 5.93], [5.98, 8.44, 5.07], [1.63, 6.87, 7.87], [10.12, 2.93, 9.66], [3.29, 3.58, 10.8], [8.53, 1.02, 2.87], [1.88, 1.74, 9.59], [8.31, 2.68, 4.92], [5.26, 9.4, 9.1], [0.42, 4.03, 4.0], [4.21, 6.27, 5.46], [3.07, 8.36, 9.99], [8.34, 10.17, 1.54], [7.17, 10.43, 3.82], [3.96, 7.61, 3.37], [8.75, 0.69, 9.54], [1.88, 2.0, 3.42], [0.7, 3.98, 10.8], [2.93, 8.37, 1.1], [3.35, 8.83, 7.4], [8.47, 9.23, 5.77], [10.36, 10.83, 6.97], [4.78, 10.82, 11.41], [1.13, 4.14, 8.26], [9.53, 6.5, 7.18], [3.5, 5.27, 8.77], [1.6, 2.02, 0.73], [1.37, 0.3, 7.41], [2.06, 4.89, 6.26], [6.49, 6.02, 4.36], [3.55, 0.75, 1.83], [6.16, 1.83, 6.36], [7.78, 5.01, 8.63], [7.91, 10.18, 8.01], [3.02, 10.84, 9.16], [0.71, 10.9, 4.97], [11.04, 9.29, 3.14], [10.71, 1.72, 4.13], [0.79, 9.21, 7.07], [7.53, 2.95, 10.07], [10.93, 5.77, 2.43], [0.94, 11.42, 2.27], [6.26, 6.86, 7.06]], "Si": [[0.78, 10.26, 3.44], [3.43, 8.89, 2.56], [0.45, 5.61, 3.73], [9.66, 4.86, 1.91], [1.85, 2.82, 10.81], [7.48, 11.22, 9.22], [4.01, 4.94, 10.29], [5.68, 9.68, 10.7], [8.94, 6.19, 8.7], [0.79, 3.87, 6.67], [1.96, 8.13, 6.91], [7.78, 1.88, 6.21], [1.99, 1.16, 2.03], [4.8, 11.26, 1.53], [5.41, 1.78, 7.81], [7.95, 6.25, 3.76], [8.74, 2.29, 9.2], [3.62, 9.38, 8.87], [3.06, 6.82, 4.46], [9.23, 2.21, 3.65], [0.66, 2.48, 4.34], [8.83, 10.52, 6.67], [6.65, 4.1, 9.33], [0.47, 10.71, 6.56], [10.61, 4.29, 10.42], [2.19, 5.36, 7.86], [5.73, 6.86, 5.57], [10.09, 5.72, 5.91], [3.74, 7.74, 11.33], [2.51, 0.75, 8.47], [7.37, 9.05, 4.56], [7.61, 11.23, 2.45]]}}, "density": {"method": "The volume that VASP's r²SCAN+rVV10 gave after the learned potential's quench.", "known_error": "It was 4% from the measured density (root mean square) in 45 oxide glasses and dense films.", "g_per_cm3": 2.21}, "thermal_conductivity": {"method": "Calculated by the harmonic theory of Allen and Feldman, in r²SCAN+rVV10 without spin, by our plane-wave PAW DFT code. That relaxed the cell's atoms again at its volume, to 0.003 eV/Å, and found its force constants by perturbation theory, at 500 eV and Γ. They were interpolated to 4×4×4 wavevectors, with the long-ranged forces of the Born charges. A mode's diffusivity sums its couplings to the others by the heat flux, and we gave that sum's delta function a Gaussian's standard deviation of 1.5 meV, which is four spacings of the lower half of the modes. The modes have Bose–Einstein statistics, and the structure is frozen at every temperature. Anharmonicity, the long free paths of sound waves, any electrons' heat and a film's interfaces are left out.", "known_error": "It usually reads low, and it failed its check on films. For about 55 bulk oxide glasses at room temperature, it gave a median 0.8 of the measured value, and 0.65 to 1.1 for eight in ten. About a quarter of those were measured as diffusivities, which we multiplied by our own heat capacities. For 19 oxide and nitride films the median was 0.8 too, but that range was 0.5 to 1.6, and it predicted the changes between one laboratory's films no better than assuming none. In–Zn and In–Ga–Zn oxides read 0.45 to 0.75, and no oxide of Hf or Zr could be checked. Other temperatures are nearly unchecked, and the cold values can be much lower still, as Si₃N₄'s was at 100 K.", "at_300_k_w_per_m_k": 0.844, "along_x_y_and_z_at_300_k_w_per_m_k": [0.913, 0.803, 0.815], "by_temperature_w_per_m_k": {"100 K": 0.415, "150 K": 0.58, "200 K": 0.696, "250 K": 0.78, "300 K": 0.844, "400 K": 0.932, "500 K": 0.988, "600 K": 1.02}}, "dielectric_response": {"method": "Perturbation theory in r²SCAN+rVV10 by our DFT code, on a shifted 2×2×2 mesh, with the ions' part from the harmonic modes at Γ. One soft mode can dominate that part in a cell.", "known_error": "These weren't themselves checked against measurements. In 356 oxide cells both constants were a median 2% above those of a method in VASP, whose static constant erred by about 25% against measured oxides. That one was 1.6 to 1.8 times too high for five of nine films with much La or Zr, and only 0.4 to 0.6 of the four highest measured constants, those of Nb₂O₅, SrTa₂O₆, LaLuO₃ and a bismuth borate.", "electronic_dielectric_constant": 2.14, "static_dielectric_constant": 3.92, "mean_born_charges_e": {"Mg": 1.93, "O": -1.59, "Si": 3.15}}, "run_times": ["r²SCAN+rVV10 relaxation, perturbation theory with a field and Allen–Feldman sums in our DFT code (100 atoms): 415 s on 16 vCPUs (AMD EPYC)."]}